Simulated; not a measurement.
{"formula": "Li2CuPdF6", "space_group": "P1", "property": "band gap", "method": {"name": "HSE06, without phonons or spin–orbit coupling", "program": "dft", "known_error": "In our tests on 44 magnetic insulators of 3d metals, HSE06 missed the measured gap, mostly an edge of absorption, by 0.7 eV on average, and was usually too wide."}, "notes": ["Whether the gap is direct is judged in the zone of the magnetic cell, which is twice as large as the crystal's primitive cell and folds its bands.", "Excitations within a partly filled d shell can absorb light far below this gap.", "The remaining notes are on the crystal's structure and ground state.", "r²SCAN can choose the wrong magnetic order, or give one to a crystal that really has none."], "caution": "The crystal's structure or ground state is in some doubt; see the notes after the results.", "structure": {"cell": {"a": 5.082, "b": 5.159, "c": 5.418, "alpha": 115.2, "beta": 90.15, "gamma": 117.23}, "sites": [["Li", "1a", 0, 0, 0], ["Li", "1a", 0.4832, 0.0201, 0.5045], ["Cu", "1a", 0.7732, 0.5737, 0.3782], ["Pd", "1a", 0.2746, 0.5703, 0.88], ["F", "1a", 0.0127, 0.4162, 0.1569], ["F", "1a", 0.1857, 0.0668, 0.6869], ["F", "1a", 0.355, 0.0573, 0.1796], ["F", "1a", 0.5619, 0.7572, 0.6284], ["F", "1a", 0.7008, 0.7477, 0.1534], ["F", "1a", 0.8486, 0.4363, 0.6375]], "relaxed_in": "r²SCAN", "starting_structure": "a calculated one from the Alexandria database"}, "values": {"band_gap_eV": 3.93, "gap_type": "indirect", "least_direct_gap_eV": 3.98}, "ground_state": {"method": "r²SCAN", "program": "dft", "energy_above_hull_meV_per_atom": 29, "band_gap_eV": 1.29, "magnetic_order": "antiferromagnetic"}, "notes_on_the_results": {"notes": ["The remaining notes are on the crystal's structure and ground state.", "The crystal's relaxation began in space group R3 with 10 atoms in the primitive cell, and didn't keep that symmetry."]}, "run_times": {"this_property": ["HSE06 single point with band energies (20 atoms, 32 k-points, bands at 1 k-point, spin-polarised): 39 s on 16 vCPUs (Intel Xeon)."]}}